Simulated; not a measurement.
{"formula": "LaYCu2Ge2", "space_group": "P-3m1", "property": "band gap", "method": {"name": "HSE06, without phonons or spin–orbit coupling", "program": "dft", "known_error": "In our tests HSE06 closed several narrow gaps, of up to 0.3 eV, and an optical one of 0.75 eV. A zero can also be false where the real crystal has a lower symmetry."}, "values": {"band_gap_eV": 0.0}, "structure": {"cell": {"a": 4.245, "c": 7.882}, "sites": [["La", "1a", 0, 0, 0], ["Y", "1b", 0, 0, 0.5], ["Cu", "2d", "1/3", "2/3", 0.2737], ["Ge", "2d", "1/3", "2/3", 0.7367]], "relaxed_in": "r²SCAN", "starting_structure": "a calculated one from the Alexandria database"}, "ground_state": {"method": "r²SCAN", "program": "dft", "energy_above_hull_meV_per_atom": 0, "band_gap_eV": 0.0, "magnetic_order": "none"}, "run_times": {"this_property": ["HSE06 single point with band energies (6 atoms, 196 k-points, bands at 4 k-points): 27 s on 16 vCPUs (AMD EPYC)."]}}